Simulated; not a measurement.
{"formula": "VCl2", "space_group": "P-3m1", "property": "relaxed structure and ground state", "method": {"name": "revPBE", "program": "dft", "in_general": "The crystal is relaxed with density functional theory in a plane-wave PAW code, using revPBE, a GGA functional, with spin. DFT starts from a learned potential's guess (PET-MAD or PET-OMat) where that lies near the starting structure, and from the starting structure too where the guess goes far. A few collinear magnetic orders are tried wherever a moment survives, and the relaxation keeps the starting symmetry unless such an order lowers it. All this is at 0 K, for perfectly ordered crystals, without zero-point energy, spin–orbit coupling, a Hubbard U or long-range dispersion forces."}, "caution": "Some of these results are doubtful; see the notes after them.", "structure": {"cell": {"a": 3.61, "c": 8.044}, "sites": [["V", "1a", 0, 0, 0], ["Cl", "2d", "1/3", "2/3", 0.1734]], "relaxed_in": "revPBE", "starting_structure": "a calculated one from the Materials Project", "before_relaxation": {"space_group": "P-3m1", "cell": {"a": 3.639, "c": 6.091}, "sites": [["V", "1a", 0, 0, 0], ["Cl", "2d", "1/3", "2/3", 0.2217]]}}, "values": {"volume_Å3_per_atom": 30.27, "density_g_per_cm3": 2.23, "formation_energy_eV_per_atom": -1.172, "band_gap_eV": 1.58, "least_direct_gap_eV": 1.59, "magnetic_order": "antiferromagnetic", "net_spin_moment_μB_per_formula_unit": 0.0, "largest_atomic_spin_moment_μB": 2.4}, "measured": ["Measured at an unlisted temperature: a = 3.600 Å and c = 5.830 Å (Acta Chemica Scandinavica 13, 2146, 1959; COD 1528165). The relaxed volume is 38.7% larger. Only the cell is compared, since that entry's coordinates are uncertain."], "notes_on_the_results": {"notes": ["Relaxed VCl₂: space group P-3m1, 3 atoms in the primitive cell, 30.27 Å³ per atom, 2.23 g/cm³", "Neighbours: V has 6 Cl at 2.51 Å [VCl₆ octahedron]. Cl has 3 V at 2.51 Å. The shortest V–V distance is 3.61 Å.", "The strongest bonds, judged by their lengths, form layers, and the shortest contact between those is Cl–Cl at 5.65 Å.", "DFT ends in this structure from a learned potential's guess, which lay near the starting structure.", "Formation energy: −1.172 eV per atom, from bcc V (space group Im-3m) and Cl₂ molecules.", "Magnetism: antiferromagnetic, with no net moment. Spins are opposed in 2/3 of the V–V pairs at 3.61 Å. The moments within atomic spheres, whose radii are about 0.4 of each atom's shortest bond and so grow with it, are V ±2.40 μB.", "This is the lowest state found from 14 collinear starts. On the structure relaxed from parallel spins, rougher runs with fewer k-points give the states these energies in meV per V, by the share of V–V pairs that are opposed: this order (2/3 at 3.71 Å, 1/3 at 6.42 Å and all at 7.88 Å), −30; 2/3 at 3.71 Å, 1/3 at 6.42 Å and half at 7.88 Å, −30; 2/3 at 3.71 Å, 1/3 at 6.42 Å and none at 7.88 Å, −30; 2/3 at 3.71 Å, 2/3 at 6.42 Å and all at 7.88 Å, −29; parallel, 0. With each relaxed and with the full k-points, this state lies 56 meV per V below parallel spins. The list leaves out further states, from −29 up.", "By our own fit to the orders' energies, the V–V pairs at 3.71 Å favour opposed spins, yet this order has 1/3 of them parallel. So a non-collinear order, which this search leaves out, is likely to be lower on the undistorted crystal, although this order's distortion can make up for that.", "This order strains the crystal by up to 0.9% and shifts atoms by up to 0.06 Å, which is averaged out in the structure above.", "Band gap (revPBE): 1.58 eV, indirect. The least direct gap is 1.59 eV. That is in the zone of the magnetic cell, which is 4 times as large as the crystal's primitive cell and folds its bands."], "on_the_method": {"caveats": ["Its layers, chains or molecules are all but unbound in this functional, so its volume probably depends on where the relaxation stopped."]}}, "run_times": {"this_calculation": ["revPBE single point, 20 runs: from 4 s (3 atoms, 196 k-points, spin-polarised) to 23 s (12 atoms, 48 k-points, spin-polarised, light settings) on 4 vCPUs (Intel Xeon), summing to 2.5 min.", "revPBE relaxation, 4 runs (spin-polarised): from 5 s (3 atoms, 108 k-points, 2 steps) to 28 s (6 atoms, 54 k-points, 12 steps) on 4 vCPUs (Intel Xeon), summing to 54 s.", "revPBE relaxation, 5 runs (spin-polarised): from 5 s (6 atoms, 288 k-points, 2 steps) to 18 s (12 atoms, 36 k-points, 14 steps) on 16 vCPUs, summing to 44 s.", "revPBE single point with band energies, 3 runs (12 atoms, 144 k-points, spin-polarised): from 7 s (bands at 15 k-points) to 17 s (bands at 43 k-points) on 16 vCPUs, summing to 32 s.", "Together these used 34 vCPU-minutes."]}}